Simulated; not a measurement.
{"formula": "Ni2Ge", "space_group": "P6_3/mmc", "property": "plasma frequency and Fermi velocity", "method": {"name": "r²SCAN", "program": "The DFT code and BoltzTraP2 26.3.1", "known_error": "In our tests on 28 metals, its plasma frequencies missed the measured ones by 13% in the median and were mostly too high, most of all in the magnets Fe and FeSn, at 1.7 and 2.6 times the measured."}, "notes": ["BoltzTraP2 interpolated the bands from 231 irreducible k-points. The sums over the Fermi surface are at 300 K, without spin–orbit coupling. The plasma frequency is Drude's, unscreened. All electrons are taken to have one mean free path λ, which isn't calculated. Correlations that make electrons heavier are left out.", "The remaining notes are on the crystal's structure and ground state.", "A real form can lie above another if it is made at high pressure or temperature. DFT can also misrank two forms, as r²SCAN puts rutile above anatase, and hcp Co above bcc."], "caution": "The crystal's structure or ground state is in some doubt; see the notes after the results.", "values": {"plasma_frequency_eV": 5.26, "rms_fermi_velocity_1e5_m_per_s": 4.47, "resistivity_times_mean_free_path_1e-16_ohm_m2": 8.53, "lowest_plasma_frequency_eV": 4.18, "highest_plasma_frequency_eV": 5.72, "resistivity_times_mean_free_path_along_best_axis_1e-16_ohm_m2": 7.48, "resistivity_times_mean_free_path_along_worst_axis_1e-16_ohm_m2": 11.9}, "structure": {"cell": {"a": 3.979, "c": 5.034}, "sites": [["Ni", "2a", 0, 0, 0], ["Ni", "2c", "1/3", "2/3", 0.25], ["Ge", "2d", "1/3", "2/3", 0.75]], "relaxed_in": "r²SCAN", "starting_structure": "a calculated one from the Materials Project"}, "ground_state": {"method": "r²SCAN", "program": "dft", "energy_above_hull_meV_per_atom": 33, "magnetic_order": "none"}, "notes_on_the_results": {"notes": ["The plasma frequency is 5.72 eV in the ab plane and 4.18 along c, with a root mean square of 5.26.", "The resistivity times λ is 7.48 × 10⁻¹⁶ Ω m² in the ab plane and 11.9 along c, with a harmonic mean of 8.53.", "The remaining notes are on the crystal's structure and ground state.", "Another structure of this formula, one from the Materials Project in space group Pnma, lies 30 meV per atom below the crystal."]}, "run_times": {"this_property": ["r²SCAN single point with band energies, 3 runs (6 atoms, 800 k-points): from 11 s (bands at 95 k-points) to 35 s (bands at 320 k-points) on 4 vCPUs, summing to 75 s.", "BoltzTraP2, band interpolation and Boltzmann transport, 2 runs (6 atoms, 4 bands): 8 s (95 irreducible k-points) and 8 s (231 irreducible k-points) on 4 vCPUs (AMD EPYC).", "Together these used 6.1 vCPU-minutes."]}}